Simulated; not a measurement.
{"material": "amorphous Al₅₁Si₄₉ oxynitride with 37% N", "family": "silicate glasses and oxynitrides", "design": {"base": "Si", "second": "Al", "second_percent": 51, "third": null, "third_percent": 0, "fourth": null, "fourth_percent": 0, "nitrogen": 37}, "nominal_atomic_percent": {"Al": 20.63, "N": 22.04, "O": 37.52, "Si": 19.82}, "method": "The learned potential PET-MAD-S 1.6 cooled 6 melts of about 99 atoms (starting temperature 3600 to 4400 K) at 79 to 96 K/ps, with its pressure corrected to DFT's, to 45% of their starting temperature, and then to 300 K in a few ps. r²SCAN+rVV10 then relaxed each glass's atoms and volume at 0 K. Springs kept the hot anions from pairing. So fast a quench leaves more disorder than a real glass has, and the composition may really crystallise or unmix. VASP then calculated the cells in r²SCAN+rVV10 at one k-point, without spin. A learned potential proposes how the ions follow a strain or a field, and directions in which it slides are pinned. That can leave one cell's modulus a fifth too high. The moduli are Voigt's averages, an upper bound. Neighbours are counted within 1.32 times the cation's usual distance to its three nearest anions, and their means are over the cations. The mean bond length averages each kind of bond's median. The formation energy is from the elements' crystals and molecules, with no correction. The electrons' responses are plain r²SCAN's. The spectrum is of independent electrons on a finer mesh, with the empty bands raised by HSE06's shift. Tauc's line is fitted where α is 30,000 to 200,000 per cm, and no gap is given where it ends well below the cells' lowest transitions. The index is at 633 nm, from ε∞ in a finite field, with that spectrum's dispersion.", "check_against_measurements": {"summary": "Against measurements on dense films and bulk glasses of oxides and oxynitrides, this method's mean error, and its root-mean-square error in a change, were: density 1% low and 5% (45 cases); Young's modulus 18% low and 21% (29 cases); index 1% high and 3% (34 cases); dielectric constant κ 3% low and 37% (76 cases); Tauc gap 13% low and 23% (31 cases, and 1 with no value). Over amorphous materials of all sorts, they were 1% high and 2% for 50 bond lengths, and 1% high and 13% for 53 coordination numbers. No formation energy or thermal conductivity was compared.", "properties": {"density": {"bar": "met", "least_change_taken_as_resolved": "12%"}, "Young's modulus": {"bar": "missed, with an error in a change of 21% (23% among films), against a bar of 11% and 64% for predicting no change", "least_change_taken_as_resolved": "26%"}, "refractive index": {"bar": "missed, with an error in a change of 4.1% among films, against a bar of 3.5% and 19% for predicting no change", "least_change_taken_as_resolved": "7%"}, "dielectric constant κ": {"bar": "missed, with an error in a change of 37% (45% among films), against a bar of 15% and 90% for predicting no change", "least_change_taken_as_resolved": "57%"}, "Tauc gap": {"bar": "missed, with an error in a change of 23%, against a bar of 9% and 39% for predicting no change", "least_change_taken_as_resolved": "26%"}, "mean bond length": {"bar": "missed, with an error in a change of 2.7% among films, against a bar of 2% and 22% for predicting no change", "least_change_taken_as_resolved": "4%"}, "mean coordination number": {"bar": "missed, with an error in a change of 13% (15% among films), against a bar of 10% and 69% for predicting no change", "least_change_taken_as_resolved": "17%"}}}, "density_g_per_cm3": {"mean": 2.937, "standard_error": 0.055, "cells": 6}, "youngs_modulus_gpa": {"mean": 163.546, "standard_error": 7.589, "cells": 6}, "refractive_index": {"mean": 1.761, "standard_error": 0.014, "cells": 4}, "static_dielectric_constant": {"mean": 7.405, "standard_error": 0.282, "cells": 4}, "tauc_gap_ev": {"mean": 5.302, "standard_error": 0.117, "cells": 4}, "mean_coordination": {"mean": 4.191, "standard_error": 0.045, "cells": 6}, "mean_bond_length_angstrom": {"mean": 1.766, "standard_error": 0.007, "cells": 6}, "formation_energy_ev_per_atom": {"mean": -2.309, "standard_error": 0.009, "cells": 6}, "neighbours": {"Al": {"N": {"number": 1.626, "median_distance_angstrom": 1.878}, "O": {"number": 2.732, "median_distance_angstrom": 1.82}}, "N": {"Al": {"number": 1.527, "median_distance_angstrom": 1.878}, "Si": {"number": 1.771, "median_distance_angstrom": 1.717}}, "O": {"Al": {"number": 1.5, "median_distance_angstrom": 1.82}, "Si": {"number": 1.08, "median_distance_angstrom": 1.647}}, "Si": {"N": {"number": 1.966, "median_distance_angstrom": 1.717}, "O": {"number": 2.051, "median_distance_angstrom": 1.647}}}, "spectrum": {"note": "Near and below the gap it includes the defect states that so fast a quench leaves.", "photon_energy_ev": [4.3, 4.8, 5.3, 5.8, 6.3, 6.8, 7.3, 7.8, 8.3], "epsilon_2": [0.001, 0.017, 0.038, 0.132, 0.279, 0.568, 0.914, 1.346, 1.784]}, "notes_on_the_results": {"remarks": ["HSE06's highest filled and lowest empty levels at Γ, which may be a defect's, lie 4.52, 4.19, 4.64, 4.64 eV apart in the cells. It puts the six levels on each side of the gap 0.95 eV further apart, on average, than r²SCAN does.", "Tauc's line is fitted to the cells' mean r²SCAN spectrum of independent electrons, raised by that much, where α is 30,000 to 200,000 cm⁻¹. α first reaches 10,000 cm⁻¹ at 5.50 eV and 100,000 cm⁻¹ at 6.90 eV.", "The cells' own indices are 1.741, 1.745, 1.759, 1.800, and those cells' mean density is 2.877 g/cm³."]}, "run_times": ["melt and quench on the learned potential PET-MAD-S 1.6 (with VASP's single points, to correct its pressure), 6 runs (99 to 101 atoms): 5,930 to 7,014 s each on 4 vCPUs (AMD EPYC).", "r²SCAN+rVV10 relaxation in VASP, 6 runs (99 to 101 atoms): 152 to 371 s each on 16 vCPUs (AMD EPYC, Intel Xeon).", "r²SCAN response to a field in VASP, 4 runs (99 to 101 atoms): 545 to 828 s each on 16 vCPUs (AMD EPYC).", "r²SCAN+rVV10 force constants in VASP, 4 runs (99 to 101 atoms): 332 to 773 s each on 16 vCPUs (AMD EPYC, Intel Xeon).", "r²SCAN+rVV10 elastic constants in VASP, 6 runs (99 to 101 atoms): 493 to 919 s each on 16 vCPUs (AMD EPYC).", "HSE06 levels in VASP, 4 runs (99 to 101 atoms): 78 to 121 s each on 16 vCPUs (AMD EPYC).", "r²SCAN optical spectrum in VASP, 4 runs (99 to 101 atoms): 357 to 488 s each on 16 vCPUs (AMD EPYC)."]}